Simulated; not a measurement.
{"step": "NHN* → NH* + N*", "face": "Ir(100)", "about": "Part of a network of reactions for the thermal atomic layer deposition of Ir on itself. The slab was cut from the crystal at rev-vdW-DF2's lattice (a = 3.859 Å), and is 7.7 Å thick, with its lowest 60% of atoms held. In rev-vdW-DF2 its surface energy is 22% above that of the lowest face that was tried, (111). In rev-vdW-DF2's tests of this slab with Cl, CO and an adatom, a finer k-mesh than the energies' moved an energy of adsorption by up to 0.009 eV (0.5%), a wider cell (where the site was the same) by 0.02 eV (0.9%), and more held layers by 0.06 eV (3.3%), where the percentages are of those energies' mean size. This face is as it was cut. A real clean Ir(100) takes on a denser, nearly hexagonal top layer, which many adsorbates undo, and which wasn't calculated.", "method": "Plane-wave PAW DFT in our DFT code. rev-vdW-DF2 made the structures and vibrations, from starts that learned potentials proposed, and r²SCAN+rVV10, optB88-vdW and RPBE are single points on those structures. optB88-vdW is close kin to rev-vdW-DF2, so their agreement shows little, and RPBE has no dispersion, so it binds large fragments too weakly. A star marks what is adsorbed. Each fragment is alone in its cell on a clean face, where a film that grows is crowded and rough. Energies are electronic, with no zero-point energy unless they say so. The slab is Ir80, with its lowest 48 atoms held, in a cell of 1.19 nm² by 22.5 Å, with a dipole correction. Its k-mesh is 2×2 shifted for structures and 3×3 shifted for energies, which are extrapolated from a Gaussian smearing of 0.2 eV. Each energy had a search for lower electronic states. rev-vdW-DF2's also tested for a magnet, and the other methods have spin only where it found one. Wavenumbers are with the slab held still, so by the reduced mass the stretch of a bond to one of its atoms is too low, by up to about half where that atom is much the lighter. Reactants and products are each at their lowest found, and apart, from runs that aren't among those timed here. Atoms count as bonded within 1.22 times the sum of their covalent radii plus 0.1 Å, and hollows of different stacking aren't told apart.", "search": "The learned potential PET-MAD began 18 scans and 40 guesses with the bonds half made, and refined the lowest, which it also tried at 24 other places. Another learned potential climbed from 32 copies of the lowest tops. DFT tried 1 of the lowest paths, and a lower one may exist. Moves between sites and conformers are taken to be faster than the step. One calculator jumped between all these structures, which is the likely cause of any warning on its trajectory's energy.", "known_errors": ["Against 15 barriers of small molecules on Ru, Rh, Ir and NiAl, derived from measurements (three are those of functionals that match molecular beams, one of them RPBE), the mean absolute error was 0.41 eV (46% of the mean size) in rev-vdW-DF2, 0.50 (55%) in r²SCAN+rVV10, 0.35 (39%) in optB88-vdW and 0.16 (18%) in RPBE. On average rev-vdW-DF2 put the 7 from the gas 0.56 eV (77%) too low, the 5 splittings on the surface 0.29 eV (31%) too low and the 3 recombinations 0.28 eV (22%) too high. In rev-vdW-DF2, 29 differences between them of over 0.2 eV (0.87 on average) were 58% off, and 86% had the right sign. So rev-vdW-DF2 missed our pass mark (0.2 eV and 25%, with differences under 50% off and 85% right in sign). RPBE met it. Trends between faces are barely tested. No measured case had a halogen, a precursor or a large ligand, or was on Mo or a silicide.", "A random 162 steps were searched again on PET-MAD alone, about three times as hard and from another seed. In rev-vdW-DF2 its top was over 0.1 eV lower (about 14% of a typical barrier) in 24, and that much higher in 11. Only 10 of the lower ones were converged saddles that lead to the products, and those were at most 0.5 eV lower.", "As a test of the program alone, VASP made r²SCAN+rVV10 single points on the same structures for 1099 steps of smaller fragments without spin. Its barriers differed from our DFT code's by a mean 0.004 eV (0.6% of their mean size), and by at most 0.03."], "outcome": "The top is a saddle that was converged on DFT's forces, with a negative curvature along its mode. DFT relaxations from its two sides gave the structures before and after it. Those could stop at 0.05 eV/Å, so either may be a shelf and no true minimum.", "top_above_the_reactants_eV": {"rev-vdW-DF2": 0.51, "r²SCAN+rVV10": 0.56, "optB88-vdW": 0.47, "RPBE": 0.5, "range": "0.09 eV, 18% of their mean size (0.09 eV without RPBE)"}, "reaction_energy_eV": {"rev-vdW-DF2": -0.38, "r²SCAN+rVV10": -0.46, "optB88-vdW": -0.34, "RPBE": -0.32, "range": "0.14 eV, 37% of their mean size (0.12 eV without RPBE)", "signs": "agree"}, "rates": {"about": "By transition-state theory, at kT/h over the highest in free energy of the top and the two sides, with no tunnelling, diffusion or count of equivalent paths. Where two fragments meet, a constant is per site, and is to be multiplied by both coverages. The adsorbate's atoms vibrate harmonically on a rigid slab, with imaginary modes and those under 50 cm⁻¹ raised to that, which understates the entropy of what is loosely bound.", "°C": [200, 300, 400], "forward": {"rev-vdW-DF2_zero_point_change_to_the_top_eV": -0.07, "rev-vdW-DF2_prefactor_over_the_top_at_300_°C_per_s": "1.1e+13", "log10_rate_constant_per_s": {"rev-vdW-DF2": [8.2, 9.1, 9.8], "r²SCAN+rVV10": [7.7, 8.7, 9.4], "optB88-vdW": [8.7, 9.5, 10.1], "RPBE": [8.4, 9.2, 9.9], "range": [1.0, 0.8, 0.7], "range_without_RPBE": [1.0, 0.8, 0.7]}}, "backward": {"rev-vdW-DF2_zero_point_change_to_the_top_eV": 0.01, "rev-vdW-DF2_prefactor_over_the_top_at_300_°C_per_s": "2.2e+12", "log10_rate_constant_per_s": {"rev-vdW-DF2": [2.7, 4.4, 5.6], "r²SCAN+rVV10": [1.4, 3.3, 4.6], "optB88-vdW": [3.6, 5.1, 6.2], "RPBE": [3.5, 5.0, 6.1], "range": [2.2, 1.8, 1.6], "range_without_RPBE": [2.2, 1.8, 1.6]}}}, "in_rev-vdW-DF2": {"apart": {"NHN*": "N to 2 Ir (×2)", "NH*": "N to 4 Ir", "N*": "N to 4 Ir"}, "along_the_path": {"before": {"eV_against_the_top_on_the_structures_mesh": -0.5, "parting_N1–N2_Å": 1.42, "bonded": "N to 2 Ir (×2)"}, "top": {"eV_against_the_top_on_the_structures_mesh": 0.0, "parting_N1–N2_Å": 1.95, "bonded": "N to 2 Ir (×2)"}, "after": {"eV_against_the_top_on_the_structures_mesh": -0.64, "parting_N1–N2_Å": 3.0, "bonded": "N to 2 Ir (×2)"}}, "at_the_top": {"bonds_to_the_slab_Å": {"N1–Ir(s)": [1.91, 1.91], "N2–Ir(s)": [1.97, 1.97]}, "own_bonds_Å": {"N2–H3": 1.03}, "bader_charge_e": -0.94, "bader_charges_e": {"N1": -0.58, "N2": -0.78, "H3": 0.42}, "work_function_eV": {"clean": 5.81, "with_it": 5.53}, "d_band_centre_of_the_bonded_atoms_when_clean_eV": -2.02, "largest_move_of_a_slab_atom_Å": 0.15, "wavenumbers_cm-1": "459i 284 463 504 507 570 666 828 3381", "structure_Å": "N1 0.00 0.00 1.34; N2 0.00 1.95 1.40; H3 0.00 2.09 2.42; Ir(s) -1.41 -0.44 0.14; Ir(s) 1.41 -0.44 0.14; Ir(s) -1.43 2.33 0.10; Ir(s) 1.43 2.33 0.10"}}, "run_times": ["a search for a fragment's poses with the learned potential PET-MAD (83 atoms): 198 s on 16 vCPUs (AMD EPYC).", "a search for a step's saddles with the learned potential PET-MAD (83 atoms): 362 s on 16 vCPUs (AMD EPYC).", "rev-vdW-DF2 search for a saddle and its ends in our DFT code, with the learned potential PET-MAD choosing the steps (83 atoms): 319 s on 16 vCPUs (AMD EPYC).", "rev-vdW-DF2 relaxation of a slab in our DFT code (80 atoms): 58 s on 16 vCPUs (Intel Xeon).", "rev-vdW-DF2 single point on a slab in our DFT code, with a search for lower electronic states, 3 runs (80 to 83 atoms): 42 to 630 s each on 16 vCPUs (AMD EPYC, Intel Xeon).", "r²SCAN+rVV10 single point on a slab in our DFT code, with a search for lower electronic states, 2 runs (80 to 83 atoms): 184 to 195 s each on 16 vCPUs (AMD EPYC).", "optB88-vdW single point on a slab in our DFT code, with a search for lower electronic states, 2 runs (80 to 83 atoms): 54 to 99 s each on 16 vCPUs (AMD EPYC, Intel Xeon).", "RPBE single point on a slab in our DFT code, with a search for lower electronic states, 2 runs (80 to 83 atoms): 44 to 84 s each on 16 vCPUs (AMD EPYC, Intel Xeon).", "searches for saddles and their ends with a learned potential, and not DFT (83 atoms): 10 s on one shared H100.", "rev-vdW-DF2 force constants of an adsorbate by finite differences in our DFT code (83 atoms): 435 s on 16 vCPUs (AMD EPYC)."]}